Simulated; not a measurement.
{"formula": "Cr2AlC", "space_group": "R3m", "property": "shifts of the vibrations at Γ with pressure", "method": {"name": "harmonic modes at Γ, from force constants by displacements in r²SCAN, in cells with 2% less and more volume, with the shape and atoms relaxed, in the same magnetic order", "program": "The DFT code, with our own scripts for the modes and their slopes", "known_error": "In our only test on a metal, Sb, the slope was nearly twice the measured one, while in 14 insulators without moments, half of 62 measured slopes, all under 10 cm⁻¹ per GPa, were met within 0.4."}, "notes": ["A Grüneisen parameter is −d ln ν/d ln V, and a slope is that times the frequency over the bulk modulus, both at zero pressure and 0 K.", "In our tests on 20 non-magnetic metals in r²SCAN, 1.5 times the k-points along each axis changed the highest line's Grüneisen parameter by 3% or less in 18, and by 10 and 14% in the other two.", "The magnetic order lowers the symmetry, and so splits some lines. Their means are given.", "In our tests, two codes' Grüneisen parameters differed by up to 0.15 for lines above 170 cm⁻¹, and mostly by up to 0.4 for those from 90 to 150, and none under 90 was compared.", "The k-points can move a metal's low modes far: in our tests a denser mesh raised one by half in one metal, and made a large imaginary one real in another.", "The remaining notes are on the crystal's structure and ground state.", "r²SCAN puts the magnetic metals Cr, Fe and Co too low in energy beside many of their compounds, so one that has been made can seem unstable, most of all where that element is among its competing phases.", "r²SCAN can give a metal moments that are too large, or that the real one lacks, and can choose the wrong order."], "caution": "Some of these results are doubtful; see the notes after them.", "values": {"highest_mode_slope_cm-1_per_GPa": 3.8, "highest_mode_gruneisen_parameter": 0.96, "least_gruneisen_parameter_of_modes_from_50_cm-1": 0.96, "modes": [{"frequency_cm-1": 183, "symmetry": "E", "allowed_in": "Raman and infrared", "gruneisen_parameter": 1.64, "slope_cm-1_per_GPa": 1.8, "kinetic_energy_and_motion": "Al 81%, Cr 17%"}, {"frequency_cm-1": 247, "symmetry": "E", "allowed_in": "Raman and infrared", "gruneisen_parameter": 1.1, "slope_cm-1_per_GPa": 1.6, "kinetic_energy_and_motion": "Cr 100%"}, {"frequency_cm-1": 329, "symmetry": "A1", "allowed_in": "Raman and infrared", "gruneisen_parameter": 2.27, "slope_cm-1_per_GPa": 4.5, "kinetic_energy_and_motion": "Al 77%, Cr 18%"}, {"frequency_cm-1": 342, "symmetry": "A1", "allowed_in": "Raman and infrared", "gruneisen_parameter": 1.14, "slope_cm-1_per_GPa": 2.4, "kinetic_energy_and_motion": "Cr 97%"}, {"frequency_cm-1": 564, "symmetry": "A1", "allowed_in": "Raman and infrared", "gruneisen_parameter": 1.72, "slope_cm-1_per_GPa": 5.8, "kinetic_energy_and_motion": "C 87%; stretches Cr–C"}, {"frequency_cm-1": 653, "symmetry": "E", "allowed_in": "Raman and infrared", "gruneisen_parameter": 0.96, "slope_cm-1_per_GPa": 3.8, "kinetic_energy_and_motion": "C 90%; stretches Cr–C"}], "bulk_modulus_GPa": 166, "percent_change_of_axes_for_1_percent_of_volume": {"a": 0.34, "c": 0.31}}, "measured": ["Measured on Cr2AlC (P63/mmc): bulk modulus 138 GPa (sound velocities).", "Measured on Cr2AlC (P63/mmc): bulk modulus 166 GPa (anvil cell compression)."], "structure": {"cell": {"a": 2.847, "c": 19.235}, "sites": [["Cr", "3a", 0, 0, 0], ["Cr", "3a", 0, 0, 0.2192], ["Al", "3a", 0, 0, 0.4424], ["C", "3a", 0, 0, 0.6099]], "relaxed_in": "r²SCAN", "starting_structure": "a calculated one from the Alexandria database"}, "ground_state": {"method": "r²SCAN", "program": "dft", "energy_above_hull_meV_per_atom": 18, "magnetic_order": "antiferromagnetic"}, "notes_on_the_results": {"notes": ["If it's really a metal, free electrons largely hide the infrared lines.", "A separate calculation of its harmonic spectrum, by frozen waves, found no imaginary mode at its own wavevectors.", "The remaining notes are on the crystal's structure and ground state.", "The crystal lies 18 meV per atom above another structure of this formula, one from the Materials Project in space group P6_3/mmc.", "In its magnetic order, a distortion strains the crystal by up to 0.8% and shifts atoms by up to 0.03 Å, which is averaged out in the structure that is given."]}, "run_times": {"this_property": ["r²SCAN relaxation in a fixed cell, 7 runs (8 atoms, 968 k-points, spin-polarised): from 16 s (1 step) to 31 s (4 steps) on 16 vCPUs (AMD EPYC), summing to 2.9 min.", "r²SCAN finite-difference Γ-point phonons with their ground state, 3 runs (8 atoms, 968 k-points, spin-polarised): 21 min each on 16 vCPUs (AMD EPYC), summing to 63 min.", "Together these used 18 vCPU-hours."]}}